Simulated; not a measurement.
{"material": "P6₃/mmc CuS(0001) on Pm-3n Nb₃Pt(111)", "family": "joints between two conductors", "design": {"substrate": "Nb3Pt", "film": "CuS", "fit": 1}, "method": "One abrupt interface between two stoichiometric slabs in vacuum, at 0 K, with the film strained to the substrate. Indices are on the axes of each space group's standard setting. Each crystal was relaxed beforehand in r²SCAN+rVV10 in VASP. The learned potential PET-MAD ranked its faces and endings, and with D3 chose the arrangement, and but for magnetic metals and some other magnets set the film's thinning and inner displacements and each slab's far face, which DFT holds as they are. r²SCAN+rVV10 in our DFT code (PAW, 480 eV, dipole correction) relaxed up to 6 Å on each side of the interface, and the same atoms of each slab alone, for up to three pairs of endings. The values are those of the pair with the highest work of separation less the cost of its two cuts, which is the potential's less what the bare slabs gain in DFT.", "check_against_measurements": {"summary": "The works were compared with published values for 30 pairs. The 6 pairs of solid elements, whose values rest on estimated surface energies, were 0.27 J/m² off (root mean square), but the 24 of a metal on a carbide, nitride or boride, mostly measured as liquid drops and then raised by 28% (the median by which the solid metals' calculated surface energies exceed their liquids' measured surface tensions), were 1.3 J/m² too high on average, and their differences hardly beat predicting none (1.15 against 1.26 J/m²). The work functions of 41 faces, nearly all of elements, were 0.31 eV off, and 0.11 eV too low on average. Works between other compounds, and the distance, are unchecked. About a fifth of the library was added after this comparison: most of its magnets, ordered alloys and semimetals, every crystal of over 24 atoms, and those with Pr, Nd or a noble gas.", "properties": {"work of separation": {"bar": "missed, with an error in a change of 1.18 J/m², against a bar of 0.45 and 1.44 for predicting no change", "least_change_taken_as_resolved": "1.45 J/m²"}, "contact potential": {"bar": "missed, with an error in a change of 0.41 eV, against a bar of 0.30 and 0.82 for predicting no change", "least_change_taken_as_resolved": "0.45 eV"}}}, "warnings": ["Nothing tests how far the two crystals would react in time, or whether this interface could be grown. Other faces, endings or oxygen contents can give very different values."], "caution": "Some of these results are doubtful; see the notes after them.", "substrate": {"formula": "Nb3Pt", "space_group": "Pm-3n", "lattice_lengths_A": [5.159, 5.159, 5.159], "face": "(111)", "cells_in_the_ending": 1, "outer_planes_before_relaxing": "Nb₃, Pt at 0.7 Å, Nb₃ at 1.5 Å, Pt at 2.2 Å", "on_the_relaxed_bare_face": "each element's outermost atom lies at a depth of 0.0 Å for Nb and 0.6 Å for Pt", "bare_work_function_eV": 3.91}, "film": {"formula": "CuS", "space_group": "P6_3/mmc", "lattice_lengths_A": [3.755, 3.755, 16.253], "face": "(0001)", "cells_in_the_ending": 1, "outer_planes_before_relaxing": "Cu, S at 0.7 Å, S at 2.8 Å", "on_the_relaxed_bare_face": "each element's outermost atom lies at a depth of 0.0 Å for S and 1.0 Å for Cu", "note": "The lattice lengths are the unstrained crystal's, and the bare levels the strained film's.", "bare_work_function_eV": 5.54}, "fit": "4 cells of CuS(0001) on 1 of Nb₃Pt(111), with [1-210] along [10-1], in 46.1 Å² and 80 atoms; the film is strained by −2.9% and −2.9% in the plane and +1.4% along its normal", "values": {"work_of_separation_J_per_m2": 4.21, "shortest_distance_across_A": 2.42, "contact_potential_eV": 1.62}, "standard_errors": {}, "definitions": {"work_of_separation_J_per_m2": "The energy to part the interface into two relaxed slabs, with the film still strained.", "shortest_distance_across_A": "The shortest distance between an atom of the substrate and one of the film.", "contact_potential_eV": "The film's work function less the substrate's, on the bare faces that join."}, "search": ["the learned potential PET-MAD, with D3's dispersion, relaxed 64 placings of 4 pairs of endings, and has a work of separation of 4.51 J/m² for this one", "Nb₃Pt ends, before relaxing and in one cell of its face, in Nb₃, Pt at 0.7 Å, Nb₃ at 1.5 Å, Pt at 2.2 Å", "CuS ends, before relaxing and in one cell of its face, in Cu, S at 0.7 Å, S at 2.8 Å"], "other_endings": ["in the same DFT with CuS ending in CuS, Cu at 2.3 Å, which ranks 0.67 J/m² behind: contact potential +1.33 eV and work of separation 3.56 J/m², with a bare work function of 5.25 eV for CuS and S–Nb nearest across (its joined cell's furthest atom, of S, moved 1.91 Å; less sure, for a rearranged joined cell)", "in the same DFT with Nb₃Pt ending in Pt, Nb₃ at 0.7 Å, Pt at 1.5 Å, Nb₃ at 2.2 Å and CuS ending in CuS, Cu at 2.3 Å, which ranks 1.27 J/m² behind: contact potential +1.24 eV and work of separation 2.97 J/m², with a bare work function of 4.01 eV for Nb₃Pt, a bare work function of 5.25 eV for CuS and S–Pt nearest across (its joined cell's furthest atom, of Cu, moved 1.16 Å)"], "bonding": "shortest distance across 2.42 Å (S–Pt, the film's atom first); contacts within 1.17 times their covalent radii and 0.7 Å of both atoms' shortest: S–Pt 2.2 per nm² at 2.42 Å, S–Nb 21.7 per nm² at 2.43–2.71 Å, Cu–Nb 19.5 per nm² at 2.64–3.05 Å", "structure": {"cell_A": [[7.296, 0.0, 0.0], [-3.648, 6.319, 0.0], [0.0, 0.0, 40.32]], "symbols": "Pt Nb Nb Nb Pt Nb Nb Nb Pt Nb Nb Nb Pt Nb Nb Nb Pt Nb Nb Nb Pt Nb Nb Nb Pt Nb Nb Nb Pt Nb Nb Nb Cu S Cu S S Cu Cu S Cu S S Cu Cu S Cu S S Cu Cu S Cu S S Cu Cu S Cu S S Cu Cu S Cu S S Cu Cu S Cu S S Cu Cu S Cu S S Cu", "substrate_atoms": 32, "positions_from_the_learned_potential_A": [[-0.01, 4.21, 6.72], [2.9, 4.7, 7.2], [1.77, 0.17, 7.2], [6.26, 1.46, 7.19], [3.65, 2.11, 7.92], [1.02, 5.79, 8.57], [-1.88, 4.31, 8.57], [0.85, 2.54, 8.57], [0.0, 0.0, 9.45], [2.77, 0.5, 10.05], [5.48, 2.15, 10.05], [2.69, 3.68, 10.05], [-0.0, 4.21, 10.79], [0.92, 1.59, 11.56], [5.45, 0.0, 11.56], [4.56, 4.72, 11.56], [3.65, 2.11, 12.26], [-0.9, 2.63, 13.07], [1.81, 4.23, 13.05], [-0.9, 5.79, 13.0], [7.26, 0.01, 13.7], [4.54, 3.68, 14.47], [1.81, 2.15, 14.5], [4.56, 0.46, 14.59], [0.01, 4.18, 15.33], [2.66, 4.92, 16.08], [-1.91, 6.19, 15.76], [-0.79, 1.52, 16.06], [3.67, 2.13, 16.46], [0.06, 6.0, 17.76], [-1.86, 3.91, 17.48], [1.27, 2.76, 17.51], [0.35, 1.47, 33.6], [4.0, 5.68, 33.44], [4.0, 5.68, 31.18], [5.83, 0.41, 30.39], [5.82, 0.42, 28.3], [0.35, 1.47, 27.55], [4.0, 5.68, 25.23], [0.35, 1.47, 25.23], [0.36, 1.5, 22.77], [5.8, 0.43, 22.12], [-0.72, 1.91, 18.61], [-3.2, 6.27, 18.04], [2.17, 4.63, 33.6], [2.17, 2.52, 33.44], [2.18, 2.52, 31.18], [0.36, 3.57, 30.39], [0.35, 3.58, 28.3], [2.18, 4.63, 27.55], [2.18, 2.52, 25.23], [2.18, 4.63, 25.23], [2.15, 4.63, 22.78], [0.32, 3.6, 22.02], [2.05, 4.86, 18.56], [4.36, 3.54, 20.06], [4.0, 1.47, 33.6], [0.35, 5.68, 33.44], [0.36, 5.68, 31.18], [2.18, 0.41, 30.39], [2.17, 0.42, 28.3], [4.0, 1.47, 27.55], [0.35, 5.68, 25.23], [4.0, 1.47, 25.23], [3.96, 1.47, 22.83], [2.16, 0.45, 22.14], [3.31, 1.97, 18.83], [5.77, 0.29, 19.98], [-1.47, 4.63, 33.6], [5.82, 2.52, 33.44], [5.83, 2.52, 31.18], [4.0, 3.57, 30.39], [4.0, 3.58, 28.3], [-1.47, 4.63, 27.55], [5.82, 2.52, 25.23], [-1.47, 4.63, 25.23], [-1.44, 4.71, 22.89], [4.03, 3.6, 22.21], [-1.65, 5.34, 19.48], [-0.04, 3.76, 19.85]], "relaxed_positions_A": [[-0.01, 4.21, 6.72], [2.9, 4.7, 7.2], [1.77, 0.17, 7.2], [6.26, 1.46, 7.19], [3.65, 2.11, 7.92], [1.02, 5.79, 8.57], [-1.88, 4.31, 8.57], [0.85, 2.54, 8.57], [0.0, 0.0, 9.45], [2.77, 0.5, 10.05], [5.48, 2.15, 10.05], [2.69, 3.68, 10.05], [-0.0, 4.21, 10.79], [0.92, 1.59, 11.56], [5.45, 0.0, 11.56], [4.56, 4.72, 11.56], [3.65, 2.11, 12.26], [-0.93, 2.61, 13.06], [1.84, 4.22, 13.07], [-0.92, 5.8, 13.03], [7.24, 0.02, 13.72], [4.52, 3.7, 14.5], [1.8, 2.1, 14.47], [4.58, 0.48, 14.59], [0.02, 4.16, 15.29], [2.66, 4.93, 16.13], [-1.92, 6.16, 15.81], [-0.77, 1.54, 16.09], [3.65, 2.13, 16.46], [0.06, 5.99, 17.77], [-1.84, 3.87, 17.56], [1.25, 2.77, 17.54], [0.38, 1.51, 33.73], [4.03, 5.72, 33.58], [4.04, 5.72, 31.31], [5.86, 0.45, 30.52], [5.86, 0.45, 28.44], [0.39, 1.51, 27.68], [4.03, 5.72, 25.36], [0.39, 1.51, 25.36], [0.41, 1.54, 22.82], [5.85, 0.44, 22.25], [-0.68, 1.94, 18.76], [-3.24, 6.27, 18.09], [2.21, 4.67, 33.73], [2.21, 2.56, 33.58], [2.21, 2.56, 31.31], [0.39, 3.61, 30.52], [0.39, 3.61, 28.44], [2.21, 4.67, 27.68], [2.21, 2.56, 25.36], [2.21, 4.67, 25.36], [2.2, 4.62, 22.84], [0.35, 3.65, 22.11], [2.02, 4.85, 18.67], [4.4, 3.45, 20.13], [4.03, 1.51, 33.73], [0.38, 5.72, 33.58], [0.39, 5.72, 31.31], [2.21, 0.45, 30.52], [2.21, 0.45, 28.44], [4.03, 1.51, 27.68], [0.39, 5.72, 25.36], [4.03, 1.51, 25.36], [4.02, 1.51, 22.94], [2.23, 0.52, 22.17], [3.31, 1.96, 18.85], [5.93, 0.27, 20.11], [-1.44, 4.67, 33.73], [5.86, 2.56, 33.58], [5.86, 2.56, 31.31], [4.04, 3.61, 30.52], [4.03, 3.61, 28.44], [-1.44, 4.67, 27.68], [5.86, 2.56, 25.36], [-1.44, 4.67, 25.36], [-1.4, 4.79, 22.98], [4.09, 3.62, 22.28], [-1.7, 5.33, 19.5], [0.06, 3.85, 19.93]], "largest_force_eV_per_A": 0.078}, "notes_on_the_results": {"warnings": ["The joined cell has rearranged, moving an atom of S in CuS by 2.6 Å, and another search could end elsewhere.", "The crystals have begun to react or mix, and the values include that. These atoms have lost at least half of their shortest bonds to their own crystal, and are bonded to the other: 1 S of CuS (from Cu to Pt).", "Alone, the slab of CuS has rearranged, moving an atom of Cu by 2.4 Å, much as in the joined cell. Its bare levels are that slab's, and the work is measured against it."]}, "run_times": ["structure search with the learned potential PET-MAD and D3 (80 atoms): 344 s on 16 vCPUs (AMD EPYC).", "r²SCAN+rVV10 relaxation of a slab in our DFT code, 7 runs (32 to 80 atoms): 114 to 833 s each on 16 vCPUs (Intel Xeon).", "r²SCAN+rVV10 single point of a slab in our DFT code, 7 runs (32 to 80 atoms): 78 to 360 s each on 16 vCPUs (Intel Xeon)."]}